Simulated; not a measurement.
{"formula": "LaB2C2", "space_group": "P4/mbm", "property": "vacancy", "of": {"defect": "C vacancy", "charge": 0}, "method": {"name": "r²SCAN supercell, relaxed in a fixed cell", "program": "dft", "known_error": "In 25 pure metals the vacancy's energy was 0.3 eV from the measured one on average and up to 1.1 eV off; no alloy or metallic compound was checked, and of magnetic compounds only two oxides, whose O vacancies were 0.3 and 0.9 eV too high."}, "notes": ["It is in a supercell of 80 atoms that repeats every 10.8 Å.", "Its cell was run without spin, so no moment was looked for.", "In the compound the chemical potential of C is at most its element's, and wherever it is lower, the vacancy costs less by as much."], "values": {"formation_energy_with_its_atom_put_in_its_element_eV": 2.95, "the_same_with_no_atom_moved_eV": 4.18, "element_as": "graphite (space group P6_3/mmc)", "change_of_net_moment_muB": null}, "structure": {"cell": {"a": 5.39, "c": 4}, "sites": [["La", "2a", 0, 0, 0], ["B", "4h", 0.1379, 0.6379, 0.5], ["C", "4h", 0.339, 0.839, 0.5]], "relaxed_in": "r²SCAN", "starting_structure": "a measured one from the Crystallography Open Database"}, "ground_state": {"method": "r²SCAN", "program": "dft", "energy_above_hull_meV_per_atom": 0, "magnetic_order": "none"}, "notes_on_the_results": {"notes": ["Relaxing moves the nearest atoms: 3 B by between 0.01 Å inwards and 0.48 Å outwards. The distances that shorten by 0.4 Å or more, to under 3.6 Å, are 2 B–La from 4.05 to 3.48 Å and 1 B–B from 4.00 to 3.51 Å.", "A learned potential (PET-OMat) gave DFT its first guess. It also pushed the atoms around this vacancy to look for other minima, and the lowest that it reached in that way led DFT to the form that counts. Such a search can miss a still lower one. Also relaxed: the same site from its first guess, 0.40 eV higher (its largest move is B's 0.27 Å). That comparison is only on the relaxation's coarser k-points."]}, "run_times": {"this_property": ["The learned potential PET-OMat, relaxations of a supercell with a vacancy (79 atoms, 1 defect position): 53 s on 16 vCPUs (AMD EPYC).", "r²SCAN relaxation in a fixed cell, 3 runs (16 k-points): from 27 s (80 atoms, 4 steps) to 34 s (79 atoms, 8 steps) on 16 vCPUs (AMD EPYC), summing to 93 s.", "r²SCAN single point, 2 runs (10 atoms): 9 s (128 k-points) and 29 s (1,600 k-points) on 4 vCPUs (Intel Xeon).", "r²SCAN single point, 2 runs (79 atoms): 19 s (16 k-points) and 2.5 min (200 k-points) on 16 vCPUs (AMD EPYC).", "Together these used 86 vCPU-minutes.", "Its runs, timed or not, include those on the perfect crystal, but not any shared ones behind its element's energy."]}}